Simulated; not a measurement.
{"formula": "Sr2RhF7", "space_group": "P2_1/c", "property": "band gap", "method": {"name": "HSE06, without phonons or spin–orbit coupling, but for the values that name the coupling", "program": "dft"}, "notes": ["If this gap lies between the filled and the empty d levels of Rh, excitations within that shell can absorb light far below it.", "Coordinates of k are in the reciprocal axes of the conventional cell."], "structure": {"cell": {"a": 5.513, "b": 11.676, "c": 8.63, "beta": 90.76}, "sites": [["Sr", "4e", 0.2259, 0.0595, 0.1542], ["Sr", "4e", 0.2328, 0.7078, 0.054], ["Rh", "4e", 0.3121, 0.1327, 0.6796], ["F", "4e", 0.0128, 0.227, 0.7132], ["F", "4e", 0.1043, 0.6054, 0.5114], ["F", "4e", 0.1334, 0.5149, 0.1762], ["F", "4e", 0.2367, 0.1642, 0.4585], ["F", "4e", 0.3851, 0.5543, 0.8734], ["F", "4e", 0.4189, 0.1017, 0.8966], ["F", "4e", 0.4864, 0.7243, 0.313]], "relaxed_in": "r²SCAN", "starting_structure": "a calculated one from the Materials Project"}, "values": {"band_gap_eV": 4.53, "gap_type": "direct", "valence_top_at": "zone-boundary point k = (0.5, 0, 0)", "conduction_bottom_at": "zone-boundary point k = (0.5, 0, 0)", "least_direct_gap_eV": 4.53, "band_gap_with_spin_orbit_eV": 4.45}, "ground_state": {"method": "r²SCAN", "program": "dft", "energy_above_hull_meV_per_atom": 0, "band_gap_eV": 2.62, "magnetic_order": "none"}, "notes_on_the_results": {"notes": ["The valence bands are as high at a point near k = (0.33, 0, −0.23), to within 0.01 eV.", "The gap with spin–orbit coupling is HSE06's, less the 0.08 eV that the coupling takes from the gap in r²SCAN on this structure."], "on_the_method": {"known_error": "In our tests on 13 compounds of Ru, Rh or Os without moments, to which it gave under 2.3 eV, HSE06's gap was always wider than the measured one, by 0.35 eV on average."}}, "run_times": {"this_property": ["HSE06 single point with band energies (40 atoms, 16 k-points, bands at 5 k-points): 35 s on 32 vCPUs (AMD EPYC).", "r²SCAN+SOC single point with band energies (40 atoms, 16 k-points, with a search for the band edges over many further k-points): 52 s on 16 vCPUs (AMD EPYC).", "Together these used 33 vCPU-minutes.", "Of these, the runs added for a study of the band edges with spin–orbit coupling (methods run: r²SCAN+SOC) used 14 vCPU-minutes.", "A calculation may also rest on runs that weren't added for it."]}}